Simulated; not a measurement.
{"formula": "Hf3O3N2", "space_group": "Cmcm", "property": "point defect", "of": {"defect": "C on N's site"}, "method": {"name": "HSE06 supercell at one k-point, with the atoms held where r²SCAN left them after a search in PBEsol, and corrected for its size", "program": "VASP 6.6.1, with our DFT code for the band gap and the permittivities, and pydefect 0.10.1 for the correction"}, "notes": ["Charges from +3 to −1 were calculated, in a supercell of 80 atoms whose images lie 10.5 Å apart. There, at one mean-value k-point, away from Γ, VASP relaxed 15 defect structures with PBEsol, and then, with r²SCAN, the best at each charge that the defect held. A relaxation stops, often at its first step in the second functional, once it is predicted to gain under 4 meV more in the first or 8 meV in the second, and that gain is counted. One that runs out of steps may have up to 50 meV left. The size correction (after Kumagai and Oba) uses a static permittivity of 12 to 22 by axis.", "VASP then ran HSE06 on six of the defect's structures and on the perfect cell, with the atoms held. Those are the states that were stable in r²SCAN or might become so, and the hybrid hasn't tested any other charge. The valence-band top is the perfect cell's highest level, moved by r²SCAN's step from its k-point to the true top, and the gap of 4.6 eV is HSE06's by our DFT code. These values leave out spin–orbit coupling, which hardly changes the ground state's gap.", "The remaining notes are on the crystal's structure and ground state.", "The gap in r²SCAN is typically 20 to 30% too narrow, by our tests."], "caution": "Some of these results are doubtful; see the notes after them.", "values": {"host_band_gap_eV": 4.58, "stable_charges": null, "transition_levels": [{"charges": "+3/-1", "above_valence_band_eV": null, "below_conduction_band_eV": null}]}, "structure": {"cell": {"a": 4.031, "b": 10.51, "c": 10.535}, "sites": [["Hf", "4c", 0, 0.1918, 0.25], ["Hf", "8f", 0, 0.1438, 0.5571], ["O", "4c", 0, 0.7519, 0.25], ["O", "8f", 0, 0.0436, 0.116], ["N", "8f", 0, 0.3008, 0.0789]], "relaxed_in": "r²SCAN", "starting_structure": "a calculated one from the Materials Project"}, "ground_state": {"method": "r²SCAN", "program": "our DFT code", "energy_above_hull_meV_per_atom": 25, "magnetic_order": "none"}, "notes_on_the_results": {"notes": ["The study in r²SCAN has these doubts. The closed shell at a charge of +1 came out unstable beside a stable open one, from whose structure it wasn't started. So a lower form or spin of it may have been missed, and its energy and levels aren't settled. The hybrid ran only on its structures, so a level beside a charge of +1 isn't settled here either.", "As the Fermi level rises through the gap, the defect's charge seems to go from +3 to −1. (+3/−1) isn't settled, and came out 1.51 eV above the valence-band top and 3.07 eV below the conduction-band bottom. It takes more than one electron at once (negative U), and there the charge +2 lies 0.05 eV higher, +1 lies 0.68 eV higher and 0 lies 0.11 eV higher.", "Counting from the valence-band top, the study from r²SCAN's energies, in the same gap, has (+3/0) at 1.40 eV; (0/−1) at 1.41 eV. Not all of that study's levels are settled.", "At a charge of −1, it has 4 Hf at 2.11 to 2.17 Å, where N had 4 Hf at 2.11 to 2.19 Å. At a charge of +3, it has 1 N at 1.34 Å and 2 Hf at 2.18 to 2.23 Å, where N had 4 Hf at 2.11 to 2.19 Å (of which 2 Hf are now 2.52 to 2.60 Å away), and lies 0.6 Å off the site, and one N atom has moved 0.9 Å towards the defect's site.", "At a charge of +3, HSE06 leaves a force of 0.7 eV/Å, net of any in the perfect cell, on an atom, so that state might gain up to some tenths of an eV by relaxing.", "No charge more positive than +3 was calculated, though it may reach one, so a level may be missing. Only the nearest neighbours are listed, so longer bonds may be left out.", "HSE06 often makes so wide a gap too narrow, by a few tenths of an eV or, in the widest, by over 2 eV, so levels may lie further from one edge or both than is given, and one just inside the true gap may be missed.", "The remaining notes are on the crystal's structure and ground state.", "The crystal lies 25 meV per atom above another structure of this formula, one from our own calculations in space group Cmc2_1."], "on_the_method": {"known_error": "Only two deep acceptors' levels were checked, which were 0.06 and 0.13 eV deeper than measured."}}, "run_times": {"this_property": ["Our DFT code, r²SCAN single point (16 atoms, 48 k-points): 7 s on 4 vCPUs (Intel Xeon).", "Our DFT code, HSE06 single point with band energies (16 atoms, 24 k-points, bands at 3 k-points): 56 s on 16 vCPUs (Intel Xeon).", "Our DFT code, r²SCAN single point with band energies (16 atoms, 96 k-points, bands at 4 k-points): 12 s on 4 vCPUs (Intel Xeon 6975P-C).", "Our DFT code, r²SCAN DFPT Γ-point phonons, permittivity and Born charges with their ground state (16 atoms, 48 k-points, further k-points of its own for the field's response): 60 s on 16 vCPUs (AMD EPYC).", "pydefect, finite-size charge corrections, 26 runs: 1 to 4 s each on 4 vCPUs (AMD EPYC), summing to 67 s.", "Its runs, timed or not, include those on the perfect crystal, and the semilocal search for the defect's structures."]}}